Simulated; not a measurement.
{"title": "On bare rutile TiO₂(110), one Ti atom takes 4 OiPr", "sort": "removal by an acid", "process": "A model of a step in thermal atomic layer etching. Materials and reagents are varied systematically, so this pair needn't be a known or workable etch.", "surface": "bare rutile TiO₂(110). The reacting atom is one of the top Ti atoms, chosen for its low coordination. It starts with 5 O as neighbours.", "notation": "Each energy is that of its equation's right side less the left, so it's negative where energy is released. What isn't in square brackets is a gas. OiPr is isopropoxide.", "series": [{"series": "On oxides, a metal atom takes 4 OiPr", "what_changes": "the surface", "here": "bare rutile TiO₂(110)"}, {"series": "On the (110) face of a rutile dioxide, a metal atom takes 4 OiPr", "what_changes": "the compound", "here": "TiO₂"}, {"series": "On bare rutile TiO₂(110), one Ti atom takes 4 of an anionic ligand", "what_changes": "the ligand", "here": "OiPr"}, {"series": "On bare rutile TiO₂(110), one Ti atom takes one OiPr after another", "what_changes": "their number", "here": 4}, {"series": "On oxides, a metal atom takes as many OiPr as its valence", "what_changes": "the surface", "here": "bare rutile TiO₂(110)"}], "method": {"slab": "The slab was cut from the bulk crystal, with 3 trilayers, of which the lowest is held. Its back has split water, which stands in for the crystal below. For this record DFT relaxed all but the 54 held atoms of the slab's 126 (Ti₃₆H₁₂O₇₈), in a periodic cell of 10.97 by 10.97 Å at 72° (1.15 nm²) that is 30 Å high.", "dft": "Plane-wave PAW DFT in our DFT code, with a cutoff of 570 eV (around which the plane waves fade out), the Γ point alone, Gaussian smearing of 0.02 eV and a dipole correction. Each gas is one molecule in a box, at the same cutoff. Structures were converged on r²SCAN+rVV10's own forces, to 0.03 eV/Å unless a doubt says otherwise, by our optimiser, in which a learned potential only chooses the next point. Each energy is then a single point with a search for lower electronic states, magnetic ones included. The values in HSE06-D3(BJ), rev-vdW-DF2, RPBE and ωB97M-V are such single points on r²SCAN+rVV10's structures, and not those methods' own minima or saddles. RPBE has no dispersion term, so can put a state that dispersion binds, as it does a large adsorbed molecule, far too high.", "search": "Each changed surface was searched with the potential PET-MAD-S 1.6, learned from r²SCAN without spin, with D3(BJ) added, in 480 to 672 relaxations from random starts, short hot dynamics, ligands placed anew, hops of anions and hops of protons. Only forms in which every ligand is whole and bonded to the reacting atom, and no other metal atom has moved by over 1.6 Å, were counted. Those counts include a deeper search, from new starts and with more moves of anions, for the surface with 3 OiPr on its Ti atom and 3 H on its O atoms, the surface with 4 OiPr on its Ti atom and 4 H on its O atoms and the surface without its Ti atom and with 4 H in its place. The vacancy was also searched without the limit on moves, which gained 0.1 eV at most. More starts were then made from these states' forms and their relatives' (with other ligands, or more or fewer, on this slab or a like one), and most were first relaxed and ranked with a second learned potential. Such a start led DFT to the given form of [the surface with 3 OiPr on its Ti atom and 3 H on its O atoms] and [the surface with 4 OiPr on its Ti atom and 4 H on its O atoms]. This record's counts and times leave out that ranking, and the starts that weren't kept. Molecules' shapes and spins were searched with the learned potential OrbMol-v2. DFT relaxed the lowest one or few of each, and its own lowest is given. A lower form may exist.", "crystal": "The bulk crystal is TiO₂ in the space group P4_2/mnm, relaxed in r²SCAN+rVV10, with a 4×4×7 mesh of k-points."}, "known_errors": ["This sort missed our check against whether acetylacetone etches oxide powders continuously, a little or not at all, which tests only an order. Over 9 cases, the energy of an atom's whole removal from one flat face in r²SCAN+rVV10 put 7 of 20 like pairs (35%) in the measured order, where the mark was 75% and chance gives 50%. So these energies alone don't tell which oxides an acid etches. No other acid was tested. Split afterwards, 4 of 6 pairs of one valence were right, but only 3 of the other 14. The likely reason is that these energies lack the entropy of the gas that is used up, and so favour a metal that takes more ligands.", "A search with twice the effort and another seed led DFT to a form of one of the changed surfaces over 0.1 eV lower in 11 of 46 repeated cases (by up to 1.33 eV). Those repeats were made without any deeper search. On halides, slabs with 1.5 to 2.1 times the atoms changed 12 cases' energies by 0.076 eV on average (2.1% of their mean size), and by at most 0.22. VASP, on the same structures and where it found the same total moments, changed 26 cases' energies by 0.035 eV on average (1.3% of their mean size), and by at most 0.18. A finer k-mesh changed 24 cases' energies by 0.007 eV on average (0.2% of their mean size), and by at most 0.08.", "With two or more ligands on the atom, one search alone can miss a far lower form. ", "Molecules and crystals passed our check of the changes between like cases, against measured or tabulated enthalpies, which include the vibrations that these energies lack. r²SCAN+rVV10's mean errors, with their shares of the enthalpies' mean size, were 0.17 eV (5%) for 19 sublimations of halides, 0.10 eV (9%) for 13 gaseous dimers and adducts, 0.31 eV (33%) for 9 gas reactions that each exchange two to four F for Cl (half of it from InF₃ alone) and 0.33 eV (35%) for 4 reactions that form gaseous acetylacetonates. In the first two groups its values mostly lie above the enthalpies. On r²SCAN+rVV10's structures the four shares were 4, 8, 50 and 52% in HSE06-D3(BJ); 11, 10, 39 and 46% in rev-vdW-DF2; 43, 42, 41 and 53% in RPBE; 4, 5, 35 and 24% in ωB97M-V.", "Energies are electronic ones, extrapolated to no smearing, with no zero-point, thermal or entropy terms and no spin–orbit coupling. They hold for this slab and coverage, and the slab's size wasn't varied for this case.", "These are differences between minima. No barrier was calculated, nor any decomposition of the ligands, and each gas is the one written molecule, though some would condense or form larger ones."], "doubts": ["Some of these results are doubtful; see the notes after them."], "values": [{"quantity": "energy to take up the last ligand from its acid", "definition": "[the surface with 3 OiPr on its Ti atom and 3 H on its O atoms] + iPrOH → [the surface with 4 OiPr on its Ti atom and 4 H on its O atoms]", "eV": {"r²SCAN+rVV10": -0.4, "HSE06-D3(BJ)": -0.33, "rev-vdW-DF2": -0.18, "ωB97M-V": -0.45}}, {"quantity": "energy for the atom to leave with its ligands", "definition": "[the surface with 4 OiPr on its Ti atom and 4 H on its O atoms] → [the surface without its Ti atom and with 4 H in its place] + Ti(OiPr)₄", "eV": {"r²SCAN+rVV10": 3.01, "HSE06-D3(BJ)": 3.2, "rev-vdW-DF2": 2.39, "ωB97M-V": 3.2}}, {"quantity": "energy of the whole removal from this site", "definition": "[the starting surface] + 4 iPrOH → [the surface without its Ti atom and with 4 H in its place] + Ti(OiPr)₄", "eV": {"r²SCAN+rVV10": -1.12, "HSE06-D3(BJ)": -0.81, "rev-vdW-DF2": -1.03, "RPBE": -0.26, "ωB97M-V": -1.1}, "agreement": "The 4 methods with dispersion agree on the sign, and span 0.31 eV, or 28% of r²SCAN+rVV10's value. RPBE, without dispersion, has the same sign as r²SCAN+rVV10."}, {"quantity": "energy of the whole removal from the bulk crystal", "definition": "[one Ti atom's share of the bulk crystal] + 4 iPrOH → Ti(OiPr)₄ + 2 H₂O", "eV": {"r²SCAN+rVV10": 0.76, "HSE06-D3(BJ)": 0.9, "rev-vdW-DF2": 0.48, "RPBE": 0.17, "ωB97M-V": 0.8}, "agreement": "The 4 methods with dispersion agree on the sign, and span 0.42 eV, or 55% of r²SCAN+rVV10's value. RPBE, without dispersion, has the same sign as r²SCAN+rVV10."}], "notes": ["In the search for the surface with 3 OiPr on its Ti atom and 3 H on its O atoms, the learned potential met a form 0.35 eV below the given one, in which a ligand was no longer bonded to the reacting atom, and which DFT didn't calculate. That form was passed over, so the state may be metastable.", "With 3 OiPr, the Ti atom has moved 5.2 Å from its site, and is already partly removed.", "In the search for the surface with 4 OiPr on its Ti atom and 4 H on its O atoms, the learned potential met a form 0.44 eV below the given one, in which a ligand was no longer bonded to the reacting atom, and which DFT didn't calculate. That form was passed over, so the state may be metastable.", "With 4 OiPr, 1 of the surface's own O has changed site. That state's energy includes this, on which the methods can differ much.", "With 4 OiPr, the Ti atom has moved 5.4 Å from its site, and is already partly removed."], "states": {"about": "All of these are r²SCAN+rVV10's, unless a key names another method. An atom's number is its place in the cell, and a bonded neighbour is any atom within about 1.3 times the sum of the covalent radii. A slab's gap and edges are those of the whole thin slab at its k-points, surface states and underside included, so they aren't the material's own. Where a molecule has no bound empty level, its LUMO is a state of its box. The dipole is the whole cell's, and is positive where its positive end is on top. Numbers differ from state to state. Positions are those of the reacting atom, its ligands and their bonded neighbours, or of the atoms around a vacancy, with the vacuum along +z.", "each": [{"state": "the starting surface", "formula": "Ti₃₆H₁₂O₇₈", "bonded_neighbours_Å": {"Ti98": "O86 1.79, O110 1.94, O109 1.94, O119 1.94, O118 1.94"}, "bonds_that_tie_it_to_the_surface_Å": {"Ti98": [1.79, 1.94, 1.94, 1.94, 1.94]}, "bader_charges_e": {"Ti98": 2.33}, "gap_eV": {"r²SCAN+rVV10": 2.27, "HSE06-D3(BJ)": 3.43}, "band_edges_from_the_vacuum_eV": {"r²SCAN+rVV10": {"highest_filled": -7.53, "lowest_empty": -5.26}, "HSE06-D3(BJ)": {"highest_filled": -8.27, "lowest_empty": -4.84}}, "dipole_e_Å": -0.52}, {"state": "the surface with 3 OiPr on its Ti atom and 3 H on its O atoms", "formula": "Ti₃₆C₉H₃₆O₈₁", "other_starts_relaxed_by_dft_lie_higher_by_eV": [0.59, 0.61, 0.66, 0.72, 0.8], "bonded_neighbours_Å": {"Ti98": "O130 1.77, O152 1.93, O141 1.99, O126 2.01, O114 2.05, O121 2.10", "H127": "O122 0.97", "H128": "O109 0.98", "H129": "O119 0.97"}, "bonds_that_tie_it_to_the_surface_Å": {"Ti98": [2.01, 2.05, 2.1]}, "ligands'_bonds_to_metal_atoms_Å": ["OiPr: O130–Ti98 1.77", "OiPr: O141–Ti97 2.03, O141–Ti98 1.99", "OiPr: O152–Ti98 1.93, O152–Ti102 2.18"], "rise_from_its_starting_place_Å": 2.21, "bader_charges_e": {"Ti98": 2.32, "O130": -1.1, "O141": -1.18, "O152": -1.17, "sum over the ligands": -1.6}, "gap_eV": {"r²SCAN+rVV10": 2.25, "HSE06-D3(BJ)": 3.4}, "dipole_e_Å": 0.44}, {"state": "the surface with 4 OiPr on its Ti atom and 4 H on its O atoms", "formula": "Ti₃₆C₁₂H₄₄O₈₂", "other_starts_relaxed_by_dft_lie_higher_by_eV": [0.57, 0.8, 0.84, 0.94, 0.94], "bonded_neighbours_Å": {"Ti98": "O153 1.79, O142 1.93, O126 1.99, O164 2.00, O114 2.00, O131 2.19", "H127": "O119 0.97", "H128": "O109 0.98", "H129": "O121 1.00", "H130": "O121 0.96"}, "bonds_that_tie_it_to_the_surface_Å": {"Ti98": [1.99, 2.0]}, "ligands'_bonds_to_metal_atoms_Å": ["OiPr: O131–Ti98 2.19, O131–Ti103 2.45, O131–Ti108 2.17", "OiPr: O142–Ti98 1.93, O142–Ti102 2.13", "OiPr: O153–Ti98 1.79", "OiPr: O164–Ti97 2.04, O164–Ti98 2.00"], "rise_from_its_starting_place_Å": 2.29, "bader_charges_e": {"Ti98": 2.32, "O131": -1.22, "O142": -1.16, "O153": -1.14, "O164": -1.17, "sum over the ligands": -2.3}, "gap_eV": {"r²SCAN+rVV10": 2.24, "HSE06-D3(BJ)": 3.39}, "band_edges_from_the_vacuum_eV": {"r²SCAN+rVV10": {"highest_filled": -5.67, "lowest_empty": -3.43}, "HSE06-D3(BJ)": {"highest_filled": -6.41, "lowest_empty": -3.02}}, "dipole_e_Å": 0.67}, {"state": "iPrOH", "formula": "C₃H₈O", "bonded_neighbours_Å": {"H1": "O2 0.96"}, "bader_charges_e": {"H1": 0.55, "O2": -1.11}}, {"state": "the surface without its Ti atom and with 4 H in its place", "formula": "Ti₃₅H₁₆O₇₈", "other_starts_relaxed_by_dft_lie_higher_by_eV": [0.09, 0.17], "bonded_neighbours_Å": {"H126": "O121 0.96", "H127": "O108 0.97", "H128": "O118 0.97", "H129": "O122 0.96", "O86": "Ti68 1.83, Ti67 1.84", "O108": "H127 0.97, Ti97 1.98, Ti102 2.01", "O118": "H128 0.97, Ti98 1.96, Ti106 2.03", "O117": "Ti97 1.78, Ti105 1.89", "O109": "Ti98 1.80, Ti103 1.87"}, "gap_eV": {"r²SCAN+rVV10": 2.26, "HSE06-D3(BJ)": 3.42}, "dipole_e_Å": -0.21}, {"state": "Ti(OiPr)₄", "formula": "TiC₁₂H₂₈O₄", "bonded_neighbours_Å": {"Ti1": "O2 1.80, O13 1.81, O35 1.81, O24 1.81"}, "bader_charges_e": {"Ti1": 2.26, "O2": -1.17, "O13": -1.17, "O24": -1.16, "O35": -1.16}, "homo_lumo_gap_eV": {"r²SCAN+rVV10": 4.69, "HSE06-D3(BJ)": 5.95}}, {"state": "H₂O", "formula": "H₂O", "bonded_neighbours_Å": {"H1": "O2 0.96"}, "bader_charges_e": {"H1": 0.57, "O2": -1.14}}]}, "notes_on_the_results": {"doubts": ["Binding on this face swings with the number of layers. On the bare slab, split water is bound about 0.1 eV (8%) more strongly than the mean for six and seven layers, and NH₃ within 2% of it. The slab's highest filled level lies in its lower half, about 0.3 eV inside the upper half's gap.", "In the surface with 4 OiPr on its Ti atom and 4 H on its O atoms the ligands come within 2.6 Å of their periodic images, so its energy is that of a crowded layer."]}, "run_times": ["r²SCAN+rVV10 relaxation in our DFT code, with the learned potential PET-MAD choosing the steps, 19 runs (126 to 174 atoms): 40 to 201 s each on 16 vCPUs (AMD EPYC, AMD EPYC 9755, Intel Xeon, Intel Xeon Platinum 8259CL).", "r²SCAN+rVV10 single point in our DFT code, with a search for lower electronic states, 19 runs (126 to 174 atoms): 74 to 257 s each on 16 vCPUs (AMD EPYC, AMD EPYC 9755, Intel Xeon).", "search for low forms with the learned potential PET-MAD and D3(BJ), 11 runs (129 to 174 atoms): 1,572 to 6,506 s each on 16 vCPUs (AMD EPYC, Intel Xeon).", "search for low forms with the learned potential PET-MAD and D3(BJ) (126 atoms): 2,694 s on 32 vCPUs (AMD EPYC).", "rev-vdW-DF2 single point in our DFT code, with a search for lower electronic states, 5 runs (126 to 174 atoms): 41 to 135 s each on 16 vCPUs (AMD EPYC, AMD EPYC 9755, Intel Xeon).", "RPBE single point in our DFT code, with a search for lower electronic states, 5 runs (126 to 174 atoms): 26 to 90 s each on 16 vCPUs (AMD EPYC, AMD EPYC 9755).", "HSE06-D3(BJ) single point in our DFT code, with a search for lower electronic states, 3 runs (126 to 129 atoms): 18 to 21 s each on one H200.", "ωB97M-V single point in our DFT code, with a search for lower electronic states, 3 runs (126 to 174 atoms): 35 to 50 s each on one H100.", "HSE06-D3(BJ) single point in our DFT code, with a search for lower electronic states, 2 runs (162 to 174 atoms): 19 to 27 s each on one H100.", "search for a molecule's low forms with the learned potential OrbMol-v2, 3 runs (3 to 45 atoms): 8 to 533 s each on 8 vCPUs (AMD EPYC).", "r²SCAN+rVV10 relaxation of a molecule in our DFT code, with the learned potential OrbMol-v2 choosing the steps, 3 runs (3 to 45 atoms): 14 to 176 s each on 16 vCPUs (AMD EPYC).", "r²SCAN+rVV10 single point of a molecule in our DFT code, with a search for lower electronic states, 2 runs (3 to 12 atoms): 32 to 40 s each on 8 vCPUs (AMD EPYC).", "rev-vdW-DF2 single point of a molecule in our DFT code, with a search for lower electronic states, 2 runs (3 to 12 atoms): 18 to 24 s each on 8 vCPUs (AMD EPYC).", "RPBE single point of a molecule in our DFT code, with a search for lower electronic states, 2 runs (3 to 12 atoms): 11 to 14 s each on 8 vCPUs (AMD EPYC).", "HSE06-D3(BJ) single point of a molecule in our DFT code, with a search for lower electronic states, 2 runs (3 to 12 atoms): 20 to 32 s each on 8 vCPUs (AMD EPYC).", "a run of our DFT code that needed more memory (12 atoms): 41 s on 8 vCPUs (AMD EPYC).", "ωB97M-V single point of a molecule in our DFT code, with a search for lower electronic states (12 atoms): 16 s on one H200.", "ωB97M-V single point in our DFT code, with a search for lower electronic states, 2 runs (129 atoms): 35 to 38 s each on one H200.", "r²SCAN+rVV10 single point of a molecule in our DFT code, with a search for lower electronic states (45 atoms): 160 s on 16 vCPUs (AMD EPYC 9755).", "rev-vdW-DF2 single point of a molecule in our DFT code, with a search for lower electronic states (45 atoms): 86 s on 16 vCPUs (AMD EPYC 9755).", "RPBE single point of a molecule in our DFT code, with a search for lower electronic states (45 atoms): 51 s on 16 vCPUs (AMD EPYC 9755).", "HSE06-D3(BJ) single point of a molecule in our DFT code, with a search for lower electronic states (45 atoms): 13 s on one H100.", "ωB97M-V single point of a molecule in our DFT code, with a search for lower electronic states (45 atoms): 28 s on one H100.", "ωB97M-V single point of a molecule in our DFT code, with a search for lower electronic states (3 atoms): 66 s on 8 vCPUs (AMD EPYC).", "r²SCAN+rVV10 single point of the bulk crystal in our DFT code, with a search for lower electronic states (6 atoms): 6 s on 16 vCPUs (AMD EPYC).", "rev-vdW-DF2 single point of the bulk crystal in our DFT code, with a search for lower electronic states (6 atoms): 5 s on 16 vCPUs (AMD EPYC).", "RPBE single point of the bulk crystal in our DFT code, with a search for lower electronic states (6 atoms): 4 s on 16 vCPUs (AMD EPYC).", "HSE06-D3(BJ) single point of the bulk crystal in our DFT code, with a search for lower electronic states (6 atoms): 14 s on one H100.", "ωB97M-V single point of the bulk crystal in our DFT code, with a search for lower electronic states (6 atoms): 13 s on one H200."]}